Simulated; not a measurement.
{"formula": "SrIrF6", "space_group": "Fm-3m", "property": "effective masses", "method": {"name": "r²SCAN without spin–orbit coupling or phonons, as the bare bands' conductivity masses, averaged over each edge's carriers at 300 K", "program": "The DFT code and BoltzTraP2 26.3.1", "known_error": "We have no test on magnets or on bands as narrow as its electrons' and holes', whose masses depend strongly on the functional, and whose real carriers often hop as small polarons."}, "notes": ["The distance to the next band is the least at one k-point, among the states within 0.1 eV of the edge.", "The masses are averaged over magnetic domains.", "A density-of-states mass is that of one band with both spins which would hold as many carriers.", "Spin–orbit coupling on its heavy atoms can change the masses markedly.", "The moments are held in their order, which a real crystal may have lost at 300 K. Another order, even of nearly the same energy, can halve or double a heavy mass.", "The remaining notes are on the crystal's structure and ground state.", "With spin–orbit coupling a gap in r²SCAN is usually too narrow, so it needn't be nearer the real one than the gap without.", "The magnetic orders were compared without spin–orbit coupling, which is strong on Ir, and can change which is lowest.", "r²SCAN can choose the wrong magnetic order, or give one to a crystal that really has none."], "caution": "Some of these results are doubtful; see the notes after them.", "structure": {"cell": {"a": 8.681}, "sites": [["Sr", "4a", 0, 0, 0], ["Ir", "4b", 0.5, 0.5, 0.5], ["F", "24e", 0.2766, 0, 0]], "relaxed_in": "r²SCAN", "starting_structure": "a calculated one from the Alexandria database"}, "values": {"electron_mass_mₑ": 6.0, "electron_density_of_states_mass_mₑ": 6.6, "effective_density_of_conduction_states_at_300_K_per_cm3": 4.2e+20, "conduction_bottom_at": "X", "distance_to_the_next_conduction_band_of_its_spin_eV": 2.85, "distance_to_the_conduction_bottom_of_the_other_spin_eV": 2.67, "hole_mass_mₑ": 9.9, "hole_density_of_states_mass_mₑ": 14, "effective_density_of_valence_states_at_300_K_per_cm3": 1.4e+21, "valence_top_at": "X", "distance_to_the_next_valence_band_of_its_spin_eV": 0.0, "distance_to_the_valence_top_of_the_other_spin_eV": 0.26}, "ground_state": {"method": "r²SCAN", "program": "dft", "energy_above_hull_meV_per_atom": 47, "magnetic_order": "ferromagnetic", "kind_of_order_is_decided_in_this_method": false}, "notes_on_the_results": {"notes": ["Two bands of one spin meet at the valence top.", "The gap of these bands, 0.43 eV, is well under HSE06's, 2.06, so their edges may be other states than the real ones, or have other shapes.", "The remaining notes are on the crystal's structure and ground state.", "The crystal lies 47 meV per atom above another structure of this formula, one built by analogy with a form of BaIrF₆, in space group P-1.", "The magnetic order is undecided, since the lowest states are too close to rank with confidence.", "The gap depends on the order: in r²SCAN and on the same k-points, another state, with opposed spins and no net moment, has a gap that is 0.07 eV wider.", "A distortion to a lower symmetry shifts atoms by up to 0.04 Å, which is averaged out in the structure that is given.", "Without a U, the gap in r²SCAN of a compound with moments on an open d shell can be several times too narrow.", "Spin–orbit coupling takes the ground state's largest spin moment from 0.52 to 0.03 μB."]}, "run_times": {"this_property": ["r²SCAN single point with band energies, 3 runs (8 atoms, 6×6×6 k-mesh, spin-polarised): from 10 s (bands at 1 k-point) to 21 s (bands at 40 k-points) on 4 vCPUs (AMD EPYC), summing to 47 s.", "r²SCAN single point with band energies, 3 runs (8 atoms, 6×6×6 k-mesh, spin-polarised): from 17 s to 23 s (both of those: bands at 320 k-points) on 16 vCPUs (AMD EPYC), summing to 59 s.", "BoltzTraP2, band interpolation and Boltzmann transport (8 atoms, 5 bands, 263 irreducible k-points): 8 s on 4 vCPUs (Intel Xeon).", "Together these used 19 vCPU-minutes."]}}